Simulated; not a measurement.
{"formula": "La4Ag2Au3", "space_group": "C2/m", "property": "Bader charges", "method": {"name": "r²SCAN, with Bader's analysis of the density", "program": "our DFT code", "known_error": "In our tests on over 100 crystals, our DFT code's and VASP's mean charges of an element differed by 0.01 e in the median, and by about 0.3 e at most, in perchlorates, where our DFT code's match a calculation with all the electrons."}, "notes": ["Sites are numbered by element in the order of the structure's list, and are given only where an element's atoms differ by 0.05 e or more.", "A Bader charge is not an oxidation state: in a salt it's usually smaller, and in an alloy it also counts how the atoms share the space.", "Our own script averages the atoms' charges, and gives any maximum of the density on a bond between two like atoms of a non-metal or metalloid to those atoms.", "Electrons between the atoms, as in an electride, count as an atom's unless the density has a maximum there.", "The values leave out spin–orbit coupling."], "values": {"mean_charges_e": {"La": 1.39, "Ag": -0.77, "Au": -1.34}, "charges_of_unlike_sites_e": {"La1": 1.51, "La2": 1.27, "Au1": -1.87, "Au2": -1.08}, "mean_basin_volumes_Å3": {"La": 23.8, "Ag": 26.2, "Au": 29.7}}, "structure": {"cell": {"a": 10.715, "b": 4.933, "c": 9.051, "beta": 98.46}, "sites": [["La", "4i", 0.0822, 0, 0.3443], ["La", "4i", 0.3448, 0, 0.0785], ["Ag", "4i", 0.232, 0, 0.7066], ["Au", "2a", 0, 0, 0], ["Au", "4i", 0.3781, 0, 0.4198]], "relaxed_in": "r²SCAN", "starting_structure": "a calculated one from the Alexandria database"}, "ground_state": {"method": "r²SCAN", "program": "our DFT code", "energy_above_hull_meV_per_atom": 98, "magnetic_order": "none"}, "run_times": {"this_property": ["Our DFT code, r²SCAN single point with Bader charges (9 atoms, 400 k-points): 23 s on 16 vCPUs (Intel Xeon)."]}}